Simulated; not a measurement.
{"formula": "Ca3Ga2Si3", "space_group": "Cmcm", "property": "optical response and colour of a metal", "method": {"name": "r²SCAN", "program": "dft", "known_error": "In our tests on 21 metals, its reflectance near 633 nm missed the measured one by 4 percentage points in the median, but by 19 to 28 in copper, TiN and AuAl₂, and in an earlier test by 38 in VN."}, "notes": ["The spectrum is that of independent particles, without local fields or spin–orbit coupling. The free electrons' damping isn't calculated, but taken as 0.1 eV. The transitions between bands are smeared by 0.1 eV, and their lifetimes, which would smooth peaks and dips, are left out.", "A reflectance is a flat surface's at normal incidence, and the colour is that of its mirror reflection in daylight. They and ε are means over polarisations. The film is free-standing and has that mean ε, and the sunlight is AM1.5G. The sphere is far smaller than the wavelength, and a value for a range is a mean over photon energy.", "The lowest plasmon is taken as the first energy at which ε₁ rises through zero with an ε₂ under 2, or under 5 if that zero is sharp. The strongest peak of energy loss can lie far higher. Over 8 eV ε₁ often grazes zero, so the plasmon can be many eV wide, and another zero could have counted. Its energy hasn't been tested against measurement."], "values": {"unscreened_plasma_energy_of_free_electrons_eV": 2.87, "least_unscreened_plasma_energy_over_polarisations_eV": 2.15, "polarisation_of_plasmon_and_onset": "along a", "lowest_plasmon_eV": 13.76, "interband_onset_eV": null, "reflectance_percent": {"450 nm": 45, "550 nm": 44, "633 nm": 40, "650 nm": 40}, "permittivity_at_633_nm": {"ε1": 9.2, "ε2": 13}, "interband_ε2": {"0.5 eV": 27, "0.75 eV": 25, "1 eV": 20, "1.25 eV": 13, "1.5 eV": 10, "2 eV": 13, "3 eV": 15, "5 eV": 7.1}, "colour_CIELAB": {"L*": 72, "a*": -2, "b*": -2, "C*": 3}, "sunlight_absorbed_by_an_opaque_piece_percent": 53, "daylight_through_a_10_nm_film_percent": 29, "width_of_hyperbolic_range_eV": 0.0, "absorption_of_a_small_sphere_in_water_um2_per_um3": {"400 to 700 nm": 13, "700 to 1350 nm": 8.4}, "mean_interband_ε2_from_800_to_2500_nm": 18}, "structure": {"cell": {"a": 4.188, "b": 11.184, "c": 15.083}, "sites": [["Ca", "4c", 0, 0.045, 0.25], ["Ca", "8f", 0, 0.345, 0.1008], ["Ga", "8f", 0, 0.37, 0.6205], ["Si", "4c", 0, 0.766, 0.25], ["Si", "8f", 0, 0.0813, 0.0471]], "relaxed_in": "r²SCAN", "starting_structure": "a calculated one from the Alexandria database"}, "ground_state": {"method": "r²SCAN", "program": "dft", "energy_above_hull_meV_per_atom": 81, "magnetic_order": "none"}, "notes_on_the_results": {"notes": ["The free electrons' plasma energy is 2.87 eV (3.6 along a, 2.7 along b and 2.1 along c). The plasmon is given for light polarised along a, where the crystal conducts best. That polarisation's ε₁ first rises through zero at 1.54 eV, but with an ε₂ of 6.8 that is too damped to count as a plasmon. The lowest zero that is sharp, or has little loss, is the plasmon at 13.76 eV.", "Up to 8 eV, the mean ε₂ of the transitions between bands has a local peak of 16 at 2.4 eV. For light polarised along a, the ε₂ of the transitions between bands is already over 1 at 0.3 eV, the lowest energy that is looked at, so no onset is given. A clear window, in which it stays under 1 just above the plasmon, is looked for only where the plasmon lies under 5 eV.", "At 633 nm, by axis, ε is 9.4 + 9.0i along a, 8.2 + 12i along b and 10 + 18i along c. Depending on the polarisation, it reflects 35% along a, 40% along b and 46% along c, a contrast of 11 points.", "Between 0.5 and 5 eV, a small sphere of it in water absorbs with its most prominent peak at 1.50 eV, where its cross-section for each volume is 11 μm² per μm³ and ε is −1.0 + 7.5i for the polarisation that absorbs most. By 5 eV that cross-section has risen further, to 74. The sphere's plasmon needs ε₁ near −3.5 and a small ε₂.", "From 0.45 eV to 1.53 eV, ε₁ is negative for one polarisation and positive for another, and that is the widest of several such stretches. But to count as hyperbolic it has to be larger in size than ε₂ in both, and no such range is 0.05 eV wide. Within that stretch it comes nearest at 0.68 eV, where ε is −23 + 28i along a, −5.3 + 22i along b and 18 + 28i along c."]}, "run_times": {"this_property": ["r²SCAN single point with independent-particle optics (16 atoms, 225 k-points, 200 bands, k·p interpolation between the k-points): 90 s on 16 vCPUs (Intel Xeon)."]}}